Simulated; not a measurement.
{"formula": "C16H12N2O5Pb", "space_group": "C2/c", "property": "electric field gradients and quadrupole couplings", "method": {"name": "r²SCAN+rVV10", "program": "dft", "known_error": "In our tests on 74 crystals, 83 quadrupole couplings of various elements lay typically 10% from the measured ones, and within 25% four times in five, though small ones can be far off."}, "notes": ["The gradients are for atoms at rest. Vzz is the tensor's principal value of largest size. A coupling is the size of eQVzz/h, for the isotope's tabulated quadrupole moment Q (Stone, IAEA, INDC(NDS)-0833, 2021). A site's number counts its element's sites in the structure's order.", "Spin–orbit coupling is left out, which can move the gradients at and beside Pb. In our tests it moved some heavy elements' by next to nothing, and Bi's in Bi₂Se₃ by over half.", "We haven't compared a gradient at Pb with measurement, so the known error doesn't cover it.", "Our tests had no ²H, and no ¹⁴N in a molecule. Where water or a CH₃, NH₃ or NH₄ group turns, a measured coupling is an average, and can be far smaller.", "The remaining notes are on the crystal's structure and ground state.", "The gap in r²SCAN+rVV10 is typically 20 to 30% too narrow, by our tests."], "caution": "Some of these results are doubtful; see the notes after them.", "values": {"sites": {"N": {"Vzz_1e21_V_per_m2": -7.51, "asymmetry": 0.13, "Vzz_axis": "at 57° to its shortest bond (to C)", "isotope": "14N", "quadrupole_coupling_size_MHz": 3.71, "highest_NQR_line_MHz": 2.9}, "H1": {"Vzz_1e21_V_per_m2": 2.75, "asymmetry": 0.06, "isotope": "2H", "quadrupole_coupling_size_MHz": 0.19, "highest_NQR_line_MHz": 0.145}, "H2": {"Vzz_1e21_V_per_m2": 2.62, "asymmetry": 0.08, "isotope": "2H", "quadrupole_coupling_size_MHz": 0.181, "highest_NQR_line_MHz": 0.139}, "H3": {"Vzz_1e21_V_per_m2": 2.75, "asymmetry": 0.06, "isotope": "2H", "quadrupole_coupling_size_MHz": 0.19, "highest_NQR_line_MHz": 0.145}, "H4": {"Vzz_1e21_V_per_m2": 2.73, "asymmetry": 0.06, "isotope": "2H", "quadrupole_coupling_size_MHz": 0.188, "highest_NQR_line_MHz": 0.144}, "H5": {"Vzz_1e21_V_per_m2": 2.73, "asymmetry": 0.08, "isotope": "2H", "quadrupole_coupling_size_MHz": 0.189, "highest_NQR_line_MHz": 0.145}, "H6": {"Vzz_1e21_V_per_m2": 2.91, "asymmetry": 0.07, "isotope": "2H", "quadrupole_coupling_size_MHz": 0.201, "highest_NQR_line_MHz": 0.154}, "Pb": {"Vzz_1e21_V_per_m2": -11.3, "asymmetry": 0.96}, "C1": {"Vzz_1e21_V_per_m2": 2.19, "asymmetry": 0.94}, "C2": {"Vzz_1e21_V_per_m2": 3.11, "asymmetry": 0.39}, "C3": {"Vzz_1e21_V_per_m2": 2.94, "asymmetry": 0.15}, "C4": {"Vzz_1e21_V_per_m2": 3.53, "asymmetry": 0.13}, "C5": {"Vzz_1e21_V_per_m2": 3.32, "asymmetry": 0.66}, "C6": {"Vzz_1e21_V_per_m2": 4.21, "asymmetry": 0.18}, "C7": {"Vzz_1e21_V_per_m2": 2.78, "asymmetry": 0.25}, "C8": {"Vzz_1e21_V_per_m2": 3.96, "asymmetry": 0.29}, "O1": {"Vzz_1e21_V_per_m2": -19.1, "asymmetry": 0.95, "isotope": "17O", "quadrupole_coupling_size_MHz": 11.8, "highest_NQR_line_MHz": 3.16}, "O2": {"Vzz_1e21_V_per_m2": -11.2, "asymmetry": 0.71, "isotope": "17O", "quadrupole_coupling_size_MHz": 6.94, "highest_NQR_line_MHz": 1.93}, "O3": {"Vzz_1e21_V_per_m2": -11.9, "asymmetry": 0.45, "isotope": "17O", "quadrupole_coupling_size_MHz": 7.37, "highest_NQR_line_MHz": 2.13}}}, "structure": {"cell": {"a": 10.098, "b": 19.584, "c": 8.707, "beta": 118.17}, "sites": [["N", "8f", 0.0544, 0.1447, 0.4273], ["H", "8f", 0.0569, 0.378, 0.4133], ["H", "8f", 0.0742, 0.4764, 0.9114], ["H", "8f", 0.1307, 0.0945, 0.659], ["H", "8f", 0.1433, 0.3147, 0.6839], ["H", "8f", 0.1715, 0.3996, 0.9959], ["H", "8f", 0.1905, 0.2014, 0.8378], ["Pb", "4e", 0, 0.0347, 0.25], ["C", "8f", 0.0292, 0.2051, 0.3429], ["C", "8f", 0.0296, 0.3311, 0.3382], ["C", "8f", 0.0595, 0.2683, 0.4321], ["C", "8f", 0.1162, 0.4303, 0.8769], ["C", "8f", 0.1104, 0.1446, 0.5987], ["C", "8f", 0.1195, 0.2666, 0.6145], ["C", "8f", 0.1446, 0.2046, 0.6976], ["C", "8f", 0.2353, 0.4504, 0.8241], ["O", "4e", 0, 0.6094, 0.25], ["O", "8f", 0.1599, 0.0118, 0.0705], ["O", "8f", 0.2268, 0.4276, 0.6854]], "relaxed_in": "r²SCAN+rVV10", "starting_structure": "a measured one from the Crystallography Open Database"}, "ground_state": {"method": "r²SCAN+rVV10", "program": "dft", "energy_above_hull_meV_per_atom": 200, "magnetic_order": "none"}, "notes_on_the_results": {"notes": ["Among the atoms of N, Vzz lies along 2 different directions.", "By Löwdin's projections, N's p orbital along the axis of Vzz holds 1.52 electrons, and the two across it 1.18 each on average. These counts move charge from anions to cations, so they compare only between sites with like neighbours, and to about 0.03 electron. In our tests such counts followed large changes of a gradient, but not always those of about 10%.", "Where the asymmetry is near 1, Vzz's sign and axis say little."]}, "run_times": {"this_property": ["r²SCAN+rVV10 single point with electric field gradients (72 atoms, 48 k-points): 29 s on 16 vCPUs (AMD EPYC).", "r²SCAN+rVV10 single point (72 atoms, 48 k-points): 54 s on 16 vCPUs (AMD EPYC).", "Together these used 22 vCPU-minutes."]}}